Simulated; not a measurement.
{"material": "Hf0.5Zr0.5O2 with La on 3.12% of the cation sites, Y on 3.12% of the cation sites and compensating vacancies on 1.56% of the O sites, stress-free", "series": ["Hf0.5Zr0.5O2 with 1 La on cation sites, 1 X on cation sites and 1 anion vacancy, in a cell of 32 formula units, stress-free: the element X changes", "Fluorite oxides with 1 La on cation sites, 1 Y on cation sites and 1 anion vacancy, in a cell of 32 formula units, stress-free: the host changes", "Hf0.5Zr0.5O2 with n La on cation sites, n Y on cation sites and n anion vacancies, in a cell of 32 formula units, stress-free: the number n changes"], "method": "Plane-wave PAW DFT in our DFT code, with static nuclei, in a neutral periodic cell of 32 formula units, Hf15Zr15LaYO63. Structures were searched with the learned potential PET-MAD, which also proposed the steps, and relaxed on r²SCAN+rVV10's forces at the k-point (¼, ¼, ¼). Values in r²SCAN, PBEsol and LDA are each relaxed again in that functional, on its own lattice, and HSE06's are single points on the r²SCAN+rVV10 structures. Energies, gaps and charges are taken on four k-points that include Γ, after a search for lower electronic states, which also tries spin in the main method, and in the others if the gap is narrow. A gap is between the last filled and the first empty level there, a defect's included. The smooth cutoff is centred at 570 eV, or 510 eV in HSE06. The cell's edges are free and its angles held. The polar phase's long axis is a, its polar and spacer layers alternate along b, and its polar axis is c. Space groups are those of the pure oxides. The starting state was tested for a plateau by relaxing its atoms further, towards 0.001 eV/Å, and then its cell if they moved, and any fall of over 0.5 meV per formula unit was kept. The reversed states and any minimum on a route weren't tested so. The cations are in one fixed quasi-random arrangement. Coordinations are Hoppe's effective ones, with their weighted bond lengths. The dopants' and vacancies' sites aren't searched again in the reversed state, so it can differ in energy. Uniform reversal is a climbing elastic band on which the rows of anions along c are held in step, as is the ions' net shift along a and b. The atoms are otherwise free. A barrier is its top over the starting state. That top wasn't tested for a second unstable direction, so a lower way may lie beside it. The polarisation is half the charge that a reversal moves along c, by Berry phases. Those phases, and the images' and the reversed state's energies, are at (¼, ¼, ¼). The steepest slope is the field along c at which the band's own path would run downhill throughout. Nothing is relaxed in a field, so it only estimates the intrinsic coercive field. Real films switch by nuclei and moving walls, at lower fields. The free path holds no atoms, and its barrier depends on the cell's size. It was searched with PET-MAD, on which its way between the saddles rests. The other methods have only the saddle that is highest in the main one.", "known_errors": ["The checks against measurements give mean differences, for r²SCAN+rVV10 unless another method is named. Our marks were set beforehand. A value's is in brackets, and changes between compositions or stresses have to be within 50% of their size, with 80% going the right way.", "The polarisation by the tetragonal route, against spontaneous ones inferred from Y-doped HfO2 films: 12% off on 3 values (mark 20%). This met our marks.", "That polarisation, against √3 times the remanent one of (111) HfO2 films with Ce, Y or Zr: 2.1 times as large on 5 values (mark 20%); the changes are 46% off; 2 of 2 go the right way. This missed our marks. A remanent value counts only the part of a film that is polar and switches.", "The steepest slope of a uniform reversal's energy against its polarisation, on the route where it's least, against the coercive fields along c of (111) HfO2 films with Ce, Y or Zr: 7.7 times as large on 5 values (mark 50%). This missed our marks. Films switch by nuclei and moving walls.", "Barriers have no measured values. Other dopants weren't checked, nor the effects of vacancies or strain.", "VASP's r²SCAN+rVV10 differs by 4% on 22 barriers (of 74 meV per formula unit on average).", "In undoped crystals, on 24 barriers (of 106 meV per formula unit on average), the differences from the RPA are 5% for r²SCAN+rVV10, 7% for r²SCAN, 5% for PBEsol, 9% for LDA and 12% for HSE06.", "The free path is searched twice, the second time harder, and the lower sound one is kept. ", "Our DFT code warns that the Berry phases' mesh is coarse, but 2×2×4 k-points changed 15 polarisations by 0.3% at most.", "Another quasi-random arrangement of the dopants changed 48 uniform barriers by 11% on average, and 37 meV per formula unit at most."], "doubts": ["Some of these results are doubtful; see the notes after them."], "starting_state": {"r²SCAN+rVV10": {"a_b_c_A": [5.268, 5.056, 5.096], "volume_per_cation_site_A3": 33.94, "by_element": {"La": {"coordination": 6.4, "bond_A": 2.4, "bader_charge_e": 2.12}, "Hf": {"coordination": 6.7, "bond_A": 2.13, "bader_charge_e": 2.73}, "Zr": {"coordination": 6.6, "bond_A": 2.144, "bader_charge_e": 2.69}, "Y": {"coordination": 6.8, "bond_A": 2.267, "bader_charge_e": 2.25}, "O": {"coordination": 3.4, "bond_A": 2.141, "bader_charge_e": -1.36}}, "mean_anion_shifts_from_fluorite_A": {"tetragonal_along_a": 0.345, "polar_along_c": 0.278, "antipolar_along_c": 0.276}}, "gap_eV": {"r²SCAN+rVV10": 3.87, "HSE06": 4.93}}, "uniform_reversal": {"by the tetragonal structure": {"motion": "The threefold oxygens go back through their fluorite sites, and the same layers end polar.", "barrier_meV_per_formula_unit": {"r²SCAN+rVV10": 56.1, "r²SCAN": 54.8, "PBEsol": 51.1, "LDA": 48.5, "HSE06": 50.5}, "polarisation_uC_per_cm2": {"r²SCAN+rVV10": 47.9, "r²SCAN": 46.3, "PBEsol": 48.5, "LDA": 50.3}, "steepest_slope_as_a_field_there_and_back_MV_per_cm": {"r²SCAN+rVV10": [10.7, 7.8], "r²SCAN": [10.3, 7.3], "PBEsol": [10.4, 7.6], "LDA": [9.4, 6.9]}, "reversed_state's_energy_meV_per_formula_unit": {"r²SCAN+rVV10": 30.8, "r²SCAN": 28.6, "PBEsol": 26.7, "LDA": 28.5}, "r²SCAN+rVV10": {"band": "It began as a straight one by the undistorted tetragonal structure, since a band by way of the relaxed tetragonal minimum was higher.", "anions'_mean_travel_against_the_cations_A": 0.526, "effective_charge_of_an_anion_over_that_travel_e": -1.96, "images": {"charge_switched_uC_per_cm2": [0.0, 6.3, 12.8, 20.1, 28.3, 37.3, 47.5, 59.1, 70.6, 76.6, 83.3, 89.8, 95.9], "energy_meV_per_formula_unit": [0.0, 6.0, 19.8, 34.4, 43.5, 46.0, 45.7, 50.9, 56.0, 54.2, 46.4, 35.9, 30.8], "largest_force_left_eV_per_A": 0.03}}, "top": {"r²SCAN+rVV10": {"a_b_c_A": [5.233, 5.094, 5.105], "volume_per_cation_site_A3": 34.02, "by_element": {"La": {"coordination": 6.6, "bond_A": 2.369, "bader_charge_e": 2.13}, "Hf": {"coordination": 6.3, "bond_A": 2.126, "bader_charge_e": 2.73}, "Zr": {"coordination": 6.4, "bond_A": 2.143, "bader_charge_e": 2.69}, "Y": {"coordination": 7.0, "bond_A": 2.269, "bader_charge_e": 2.25}, "O": {"coordination": 3.2, "bond_A": 2.141, "bader_charge_e": -1.36}}, "mean_anion_shifts_from_fluorite_A": {"tetragonal_along_a": 0.286, "polar_along_c": -0.103, "antipolar_along_c": -0.081}}, "gap_eV": {"r²SCAN+rVV10": 4.04, "HSE06": 5.13}}}, "with the layers changing roles": {"motion": "The spacer layers turn polar as the polar ones turn into spacers. Halfway is the Pbcn structure, or the tetragonal one where the antipolar shift vanishes.", "barrier_meV_per_formula_unit": {"r²SCAN+rVV10": 97.4, "r²SCAN": 69.4, "PBEsol": 94.8, "HSE06": 55.5}, "HSE06_along_the_band": {"about": "The r²SCAN+rVV10 top is image 7, where the start is 0. HSE06 was run on each inner image whose r²SCAN+rVV10 energy over the start is positive and exceeds 80% of HSE06's at that top, and its highest counts as its top. Its own path wasn't relaxed.", "energy_by_image_meV_per_formula_unit": {"3": 39.5, "4": 50.9, "5": 51.5, "6": 45.3, "7": 41.5, "8": 43.9, "9": 42.8, "10": 55.5, "11": 46.0, "12": 30.1}}, "another_way": "In r²SCAN+rVV10 this band keeps an antipolar shift halfway, as the Pbcn structure does. A second band to the same state, begun by the tetragonal structure, has a barrier of 53.3 meV per formula unit. So this route's other values aren't for the lowest way to that state. It's also under the other routes' barriers to reversal.", "polarisation_uC_per_cm2": {"r²SCAN+rVV10": 47.9, "r²SCAN": 46.0, "PBEsol": 48.3, "LDA": 50.5}, "steepest_slope_as_a_field_there_and_back_MV_per_cm": {"r²SCAN+rVV10": [16.4, 14.2], "r²SCAN": [13.3, 11.5], "PBEsol": [15.9, 13.2]}, "reversed_state's_energy_meV_per_formula_unit": {"r²SCAN+rVV10": 17.1, "r²SCAN": 14.7, "PBEsol": 16.5, "LDA": 19.3}, "no_field": "In LDA the band takes another way, or is too irregular for one.", "antipolar_shift_near_halfway_A": {"r²SCAN+rVV10": 0.35, "r²SCAN": 0.35, "PBEsol": 0.3, "LDA": 0.02}, "r²SCAN+rVV10": {"anions'_mean_travel_against_the_cations_A": 0.527, "effective_charge_of_an_anion_over_that_travel_e": -1.95, "images": {"charge_switched_uC_per_cm2": [0.0, 7.7, 16.0, 24.4, 32.5, 39.8, 45.7, 47.1, 46.2, 46.7, 62.1, 71.8, 80.1, 88.3, 95.7], "energy_meV_per_formula_unit": [0.0, 8.7, 32.6, 61.2, 82.5, 93.4, 96.8, 97.6, 97.0, 97.2, 89.8, 70.3, 46.1, 25.2, 17.1], "largest_force_left_eV_per_A": 0.06}}, "top": {"r²SCAN+rVV10": {"a_b_c_A": [5.616, 5.014, 5.2], "volume_per_cation_site_A3": 36.61, "by_element": {"La": {"coordination": 5.7, "bond_A": 2.386, "bader_charge_e": 2.14}, "Hf": {"coordination": 5.7, "bond_A": 2.078, "bader_charge_e": 2.73}, "Zr": {"coordination": 5.6, "bond_A": 2.094, "bader_charge_e": 2.69}, "Y": {"coordination": 5.8, "bond_A": 2.231, "bader_charge_e": 2.27}, "O": {"coordination": 2.8, "bond_A": 2.093, "bader_charge_e": -1.36}}, "mean_anion_shifts_from_fluorite_A": {"tetragonal_along_a": 0.522, "polar_along_c": 0.023, "antipolar_along_c": 0.348}}, "gap_eV": {"r²SCAN+rVV10": 3.96, "HSE06": 5.01}}}, "across the cation planes": {"motion": "The threefold oxygens go on through a plane of cations, by the Pbcm structure. That moves charge the opposite way to the other two routes.", "barrier_meV_per_formula_unit": {"r²SCAN+rVV10": 141.0, "r²SCAN": 152.0, "PBEsol": 142.6, "LDA": 140.8, "HSE06": 168.6}, "polarisation_uC_per_cm2": {"r²SCAN+rVV10": 65.8, "r²SCAN": 67.1, "PBEsol": 65.9, "LDA": 65.7}, "steepest_slope_as_a_field_there_and_back_MV_per_cm": {"r²SCAN+rVV10": [16.6], "r²SCAN": [17.1, 17.2], "PBEsol": [16.7, 17.3], "LDA": [17.0, 17.6]}, "reversed_state's_energy_meV_per_formula_unit": {"r²SCAN+rVV10": -2.7, "r²SCAN": -2.8, "PBEsol": -2.4, "LDA": -2.3}, "r²SCAN+rVV10": {"anions'_mean_travel_against_the_cations_A": 0.697, "effective_charge_of_an_anion_over_that_travel_e": -2.03, "images": {"charge_switched_uC_per_cm2": [0.0, 7.6, 18.0, 31.6, 47.7, 65.6, 84.1, 100.6, 113.6, 123.8, 131.7], "energy_meV_per_formula_unit": [0.0, 7.7, 35.7, 81.7, 123.9, 140.8, 122.4, 81.3, 38.6, 6.0, -2.7], "largest_force_left_eV_per_A": 0.05}}, "top": {"r²SCAN+rVV10": {"a_b_c_A": [5.3, 5.004, 5.01], "volume_per_cation_site_A3": 33.22, "by_element": {"La": {"coordination": 6.3, "bond_A": 2.423, "bader_charge_e": 2.12}, "Hf": {"coordination": 6.2, "bond_A": 2.116, "bader_charge_e": 2.71}, "Zr": {"coordination": 6.1, "bond_A": 2.123, "bader_charge_e": 2.67}, "Y": {"coordination": 6.5, "bond_A": 2.278, "bader_charge_e": 2.24}, "O": {"coordination": 3.0, "bond_A": 2.114, "bader_charge_e": -1.35}}, "mean_anion_shifts_from_fluorite_A": {"tetragonal_along_a": 0.353, "polar_along_c": 0.614, "antipolar_along_c": 0.614}}, "gap_eV": {"r²SCAN+rVV10": 3.88, "HSE06": 4.9}}}}, "easiest_uniform_route": {"r²SCAN+rVV10": "with the layers changing roles", "note": "r²SCAN+rVV10 counts the second band with the layers changing roles. The other methods have only the first bands."}, "lowest_free_path_found": {"search": "PET-MAD relaxed 14 paths, towards 3 reversed states. The one that was kept, by its r²SCAN+rVV10 top, began as the route by the tetragonal structure, taken as a moving front. It has 3 high summits in PET-MAD, of which r²SCAN+rVV10 refined 1. No path began from the second, lower band with the layers changing roles, which might have led to a lower one.", "barrier_meV_per_formula_unit": {"r²SCAN+rVV10": 40.7, "r²SCAN": 40.0, "PBEsol": 36.4, "LDA": 32.6, "HSE06": 35.8}, "r²SCAN+rVV10": {"barrier_eV_per_cell": 1.3, "barrier_over_the_lowest_uniform_one": 0.76, "rows_of_oxygen_at_the_top": {"under a fifth of the way": 0, "on their way": 7, "over four fifths of the way": 1}}, "top": {"r²SCAN+rVV10": {"a_b_c_A": [5.219, 5.095, 5.109], "volume_per_cation_site_A3": 33.96, "by_element": {"La": {"coordination": 7.5, "bond_A": 2.438, "bader_charge_e": 2.14}, "Hf": {"coordination": 6.4, "bond_A": 2.125, "bader_charge_e": 2.73}, "Zr": {"coordination": 6.6, "bond_A": 2.148, "bader_charge_e": 2.69}, "Y": {"coordination": 7.1, "bond_A": 2.283, "bader_charge_e": 2.25}, "O": {"coordination": 3.3, "bond_A": 2.144, "bader_charge_e": -1.36}}, "mean_anion_shifts_from_fluorite_A": {"tetragonal_along_a": 0.287, "polar_along_c": -0.085, "antipolar_along_c": -0.07}}, "gap_eV": {"r²SCAN+rVV10": 4.38, "HSE06": 5.51}}}, "changes": {"from": "Hf0.5Zr0.5O2, stress-free", "the barrier to uniform reversal by the tetragonal structure, in meV per formula unit": {"r²SCAN+rVV10": -6.1, "r²SCAN": -6.3, "PBEsol": -8.1, "LDA": -8.4, "HSE06": -8.9, "methods_agree_on_the_sign": "yes"}, "the barrier to uniform reversal with the layers changing roles, in meV per formula unit": {"r²SCAN+rVV10": -0.9, "r²SCAN": -0.7, "PBEsol": -2.5, "HSE06": 1.2, "methods_agree_on_the_sign": "too close to tell among these, but there is no value in LDA"}, "the barrier to uniform reversal across the cation planes, in meV per formula unit": {"r²SCAN+rVV10": -7.2, "r²SCAN": -9.8, "PBEsol": -9.8, "LDA": -7.5, "HSE06": -12.9, "methods_agree_on_the_sign": "yes"}, "the barrier on the lowest free path found, in meV per formula unit": {"methods_agree_on_the_sign": "yes", "note": "The two paths lead to different reversed states, by different routes, which the methods can rank differently."}, "the polarisation that reverses by the tetragonal structure, in μC/cm²": {"r²SCAN+rVV10": -5.9, "r²SCAN": -5.7, "PBEsol": -6.0, "LDA": -6.4, "methods_agree_on_the_sign": "yes"}, "the polarisation that reverses across the cation planes, in μC/cm²": {"r²SCAN+rVV10": -1.5, "r²SCAN": -1.4, "PBEsol": -1.1, "LDA": -1.0, "methods_agree_on_the_sign": "yes"}}, "r²SCAN+rVV10_structure_at_the_top_by_the_tetragonal_structure": {"cell_A": [[10.466, 0.0, 0.0], [0.0, 10.188, 0.0], [0.0, 0.0, 10.209]], "fractional_positions": {"La": "0.9936 0.9998 0.0209", "Hf": "0.9996 0.0010 0.5289; 0.0076 0.2533 0.7733; 0.9958 0.4901 0.5139; 0.0056 0.7454 0.2818; 0.2432 0.2511 0.5243; 0.2510 0.7519 0.5260; 0.5022 0.2456 0.2759; 0.5116 0.2561 0.7733; 0.4897 0.5089 0.0302; 0.4904 0.5026 0.5216; 0.5058 0.7437 0.2828; 0.7446 0.0170 0.7595; 0.7373 0.2452 0.0276; 0.7475 0.2550 0.5175; 0.7339 0.7425 0.0328", "Zr": "0.0065 0.2431 0.2756; 0.9901 0.5110 0.0299; 0.0229 0.7285 0.7603; 0.2498 0.9987 0.2744; 0.2598 0.0092 0.7771; 0.2428 0.2497 0.0243; 0.2671 0.5059 0.7810; 0.2415 0.7475 0.0303; 0.4918 0.0074 0.0285; 0.4889 0.0079 0.5243; 0.5155 0.7521 0.7738; 0.7518 0.0039 0.2761; 0.7522 0.5024 0.2747; 0.7621 0.5073 0.7738; 0.7561 0.7538 0.5249", "Y": "0.2511 0.5036 0.2739", "O": "0.1440 0.1274 0.1548; 0.0989 0.1144 0.3986; 0.1496 0.1156 0.6430; 0.1133 0.1289 0.8875; 0.0831 0.3647 0.1278; 0.1427 0.3615 0.3898; 0.0887 0.3599 0.6280; 0.1700 0.3621 0.8726; 0.1302 0.6242 0.1433; 0.1012 0.6233 0.4053; 0.1573 0.6210 0.6503; 0.1138 0.6131 0.8966; 0.1025 0.8637 0.1574; 0.1579 0.8672 0.3947; 0.0982 0.8630 0.6343; 0.1491 0.8655 0.8844; 0.3919 0.1381 0.1472; 0.3485 0.1320 0.3970; 0.3973 0.1384 0.6475; 0.3578 0.1395 0.8962; 0.3412 0.3936 0.1148; 0.4058 0.3801 0.3857; 0.3388 0.3915 0.6279; 0.4240 0.4005 0.8727; 0.3909 0.6433 0.1472; 0.3614 0.6389 0.4032; 0.4083 0.6351 0.6498; 0.3603 0.6413 0.8998; 0.3354 0.8989 0.1220; 0.4075 0.8884 0.3804; 0.3464 0.8883 0.6339; 0.4192 0.8943 0.8767; 0.6381 0.1123 0.1471; 0.6005 0.1164 0.3953; 0.6438 0.1363 0.6432; 0.6023 0.1218 0.8949; 0.5841 0.3565 0.1262; 0.6536 0.3600 0.3774; 0.5938 0.3781 0.6328; 0.6719 0.3616 0.8753; 0.6344 0.6116 0.1504; 0.6061 0.6139 0.3990; 0.6590 0.6358 0.6519; 0.6098 0.6217 0.9007; 0.5812 0.8552 0.1284; 0.6575 0.8593 0.3826; 0.6017 0.8852 0.6397; 0.6897 0.8716 0.8850; 0.8777 0.1478 0.1529; 0.8507 0.1253 0.4014; 0.8979 0.1308 0.6448; 0.8492 0.1364 0.8863; 0.8295 0.4002 0.1170; 0.8970 0.3788 0.3804; 0.8410 0.3860 0.6290; 0.9215 0.4044 0.8706; 0.8857 0.6376 0.1531; 0.8530 0.6258 0.3999; 0.9077 0.6221 0.6423; 0.8648 0.6597 0.8960; 0.8311 0.8829 0.1336; 0.9053 0.8799 0.3915; 0.8546 0.8811 0.6535"}}, "notes_on_the_results": {"doubts": ["In LDA the band with the layers changing roles settled on another way than in r²SCAN+rVV10, so its top (47.8 meV per formula unit) isn't counted as this route's barrier.", "In r²SCAN+rVV10 the band with the layers changing roles turns sharply at its highest image, which thus wasn't climbing when the band ended. So that barrier is only that image's height, and may be no saddle's."]}, "run_times": ["tighter r²SCAN+rVV10 relaxations of the phases in our DFT code, 14 runs (95 atoms): 56 to 531 s each on 8 vCPUs (AMD EPYC, Intel Xeon).", "one route's r²SCAN+rVV10 relaxations and elastic bands in our DFT code, with starts and steps from PET-MAD, 5 runs (95 atoms): 602 to 1,130 s each on 8 vCPUs (AMD EPYC, Intel Xeon).", "a search for paths with PET-MAD, and its r²SCAN+rVV10 saddles in our DFT code, 2 runs (95 atoms): 1,233 to 2,015 s each on 16 vCPUs (Intel Xeon).", "r²SCAN+rVV10 single points in our DFT code, with a search for lower electronic states and Bader charges (95 atoms): 4,050 s on 8 vCPUs (Intel Xeon).", "the phases, bands and saddle relaxed again in r²SCAN, in our DFT code, with steps from PET-MAD (95 atoms): 3,532 s on 8 vCPUs (Intel Xeon).", "tighter r²SCAN relaxations of the phases in our DFT code (95 atoms): 258 s on 8 vCPUs (Intel Xeon).", "r²SCAN single points in our DFT code, with a search for lower electronic states (95 atoms): 663 s on 8 vCPUs (AMD EPYC).", "the phases, bands and saddle relaxed again in PBEsol, in our DFT code, with steps from PET-MAD (95 atoms): 1,784 s on 8 vCPUs (Intel Xeon).", "tighter PBEsol relaxations of the phases in our DFT code (95 atoms): 192 s on 8 vCPUs (Intel Xeon).", "PBEsol single points in our DFT code, with a search for lower electronic states (95 atoms): 132 s on 8 vCPUs (AMD EPYC).", "the phases, bands and saddle relaxed again in LDA, in our DFT code, with steps from PET-MAD (95 atoms): 1,836 s on 8 vCPUs (AMD EPYC).", "tighter LDA relaxations of the phases in our DFT code (95 atoms): 844 s on 8 vCPUs (Intel Xeon).", "LDA single points in our DFT code, with a search for lower electronic states (95 atoms): 204 s on 8 vCPUs (Intel Xeon).", "HSE06 single points in our DFT code, with a search for lower electronic states, 2 runs (95 atoms): 72 to 90 s each on one H100.", "r²SCAN+rVV10 single points in our DFT code, with a search for lower electronic states and Berry phases (95 atoms): 3,022 s on 8 vCPUs (AMD EPYC).", "r²SCAN single points in our DFT code, with a search for lower electronic states and Berry phases (95 atoms): 1,880 s on 8 vCPUs (AMD EPYC).", "PBEsol single points in our DFT code, with a search for lower electronic states and Berry phases (95 atoms): 1,645 s on 8 vCPUs (Intel Xeon).", "LDA single points in our DFT code, with a search for lower electronic states and Berry phases (95 atoms): 1,113 s on 8 vCPUs (Intel Xeon).", "r²SCAN+rVV10 single points in our DFT code, with a search for lower electronic states, 3 runs (95 atoms): 181 to 404 s each on 8 vCPUs (Intel Xeon)."]}